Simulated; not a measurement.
{"material": "amorphous Al₇₆La₁₆Ti₈ oxide", "nominal_atomic_percent": {"Al": 29.92, "La": 6.3, "O": 60.63, "Ti": 3.15}, "how_its_cells_were_made": "The learned potential PET-MAD-S 1.6 cooled 6 melts of about 100 atoms (starting temperature 2700 to 3400 K) at 58 to 74 K/ps, with its pressure corrected to DFT's, to 45% of their starting temperature, and then to 300 K in a few ps. VASP, in r²SCAN+rVV10 without spin, then relaxed each glass's atoms and volume at 0 K. Springs kept the hot anions from pairing. So fast a quench leaves more disorder than a real glass has, and the composition may really crystallise or unmix.", "cell": "Number 1 of 6. One cell's values scatter about the glass's.", "atoms_in_the_cell": {"Al": 30, "La": 6, "O": 60, "Ti": 3}, "structure": {"method": "A learned potential's quench, last relaxed in r²SCAN+rVV10 by our DFT code.", "cubic_cell_side_angstrom": 10.625, "positions_angstrom": {"Al": [[1.38, 1.78, 10.09], [3.28, 9.27, 3.46], [7.89, 4.38, 1.77], [1.18, 0.34, 2.85], [8.57, 9.46, 6.23], [1.43, 2.21, 6.94], [3.46, 1.45, 1.76], [3.79, 6.92, 9.66], [9.81, 3.3, 8.23], [4.28, 2.21, 9.23], [7.27, 7.36, 2.84], [10.59, 10.17, 10.58], [5.93, 10.51, 4.98], [3.03, 3.24, 3.71], [6.54, 7.57, 8.57], [8.71, 8.71, 9.43], [0.0, 4.4, 0.23], [7.4, 6.27, 5.69], [3.27, 4.06, 0.47], [2.87, 7.13, 6.81], [8.8, 1.16, 4.54], [5.37, 6.03, 1.14], [1.32, 4.61, 5.31], [0.92, 9.68, 5.72], [6.64, 1.6, 2.47], [5.91, 4.23, 3.89], [8.96, 1.76, 0.3], [10.2, 5.87, 2.92], [3.65, 6.24, 3.77], [5.38, 7.98, 5.8]], "La": [[10.55, 6.79, 7.86], [3.04, 10.06, 8.17], [1.59, 7.73, 1.03], [6.93, 4.6, 8.99], [7.28, 0.81, 8.21], [5.46, 9.75, 0.54]], "O": [[0.16, 3.59, 6.51], [10.52, 4.81, 4.26], [0.15, 7.5, 3.12], [8.38, 3.58, 7.18], [0.59, 2.26, 8.55], [5.47, 6.57, 9.56], [3.61, 5.88, 0.58], [5.09, 0.93, 2.14], [10.37, 8.35, 10.13], [8.51, 2.48, 9.35], [6.85, 9.16, 9.25], [2.42, 3.05, 5.59], [9.23, 3.55, 1.02], [9.15, 8.87, 7.71], [3.12, 2.06, 7.83], [1.69, 8.53, 6.77], [6.83, 3.33, 2.71], [8.87, 2.84, 4.34], [5.54, 2.98, 7.64], [6.7, 7.34, 4.5], [1.58, 3.62, 0.05], [8.38, 5.88, 2.66], [4.34, 8.31, 7.3], [0.33, 5.69, 1.34], [9.92, 9.04, 5.18], [5.12, 5.54, 2.97], [2.5, 6.67, 8.58], [6.09, 7.6, 1.57], [3.71, 3.3, 2.0], [9.06, 6.07, 6.09], [1.41, 10.57, 9.68], [4.55, 3.78, 9.91], [0.04, 1.36, 0.59], [8.95, 10.48, 9.96], [0.36, 9.72, 1.71], [8.27, 8.79, 2.71], [7.11, 0.74, 3.97], [3.13, 1.65, 10.61], [10.07, 4.76, 9.21], [3.64, 8.56, 10.28], [1.29, 0.54, 6.5], [7.56, 1.16, 1.12], [4.03, 6.78, 5.39], [6.4, 6.82, 6.98], [4.67, 3.2, 4.57], [2.49, 4.92, 3.88], [7.07, 4.68, 5.1], [8.12, 6.95, 9.14], [1.6, 5.96, 6.32], [1.71, 9.75, 4.14], [2.15, 1.8, 3.07], [3.15, 7.64, 2.86], [5.01, 0.87, 6.1], [6.71, 4.98, 0.66], [6.78, 9.38, 6.08], [10.12, 0.46, 3.59], [4.74, 9.34, 4.45], [5.18, 0.7, 9.25], [2.92, 10.29, 2.02], [8.64, 0.6, 6.19]], "Ti": [[4.38, 2.51, 6.37], [9.06, 4.12, 5.53], [9.92, 9.09, 3.23]]}}, "density": {"method": "The volume that VASP's r²SCAN+rVV10 gave after the learned potential's quench.", "known_error": "It was 4% from the measured density (root mean square) in 45 oxide glasses and dense films.", "g_per_cm3": 3.8}, "thermal_conductivity": {"method": "Calculated by the harmonic theory of Allen and Feldman, in r²SCAN+rVV10 without spin, by our plane-wave PAW DFT code. That relaxed the cell's atoms again at its volume, to 0.003 eV/Å, and found its force constants by perturbation theory, at 500 eV and Γ. They were interpolated to 4×4×4 wavevectors, with the long-ranged forces of the Born charges. A mode's diffusivity sums its couplings to the others by the heat flux, and we gave that sum's delta function a Gaussian's standard deviation of 1.4 meV, which is four spacings of the lower half of the modes. The modes have Bose–Einstein statistics, and the structure is frozen at every temperature. Anharmonicity, the long free paths of sound waves, any electrons' heat and a film's interfaces are left out.", "known_error": "It usually reads low, and it failed its check on films. For about 55 bulk oxide glasses at room temperature, it gave a median 0.8 of the measured value, and 0.65 to 1.1 for eight in ten. About a quarter of those were measured as diffusivities, which we multiplied by our own heat capacities. For 19 oxide and nitride films the median was 0.8 too, but that range was 0.5 to 1.6, and it predicted the changes between one laboratory's films no better than assuming none. In–Zn and In–Ga–Zn oxides read 0.45 to 0.75, and no oxide of Hf or Zr could be checked. Other temperatures are nearly unchecked, and the cold values can be much lower still, as Si₃N₄'s was at 100 K.", "at_300_k_w_per_m_k": 1.13, "along_x_y_and_z_at_300_k_w_per_m_k": [1.18, 1.1, 1.12], "by_temperature_w_per_m_k": {"100 K": 0.472, "150 K": 0.718, "200 K": 0.901, "250 K": 1.03, "300 K": 1.13, "400 K": 1.26, "500 K": 1.33, "600 K": 1.37}}, "dielectric_response": {"method": "Perturbation theory in r²SCAN+rVV10 by our DFT code, on a shifted 2×2×2 mesh, with the ions' part from the harmonic modes at Γ. One soft mode can dominate that part in a cell.", "known_error": "These weren't themselves checked against measurements. In 356 oxide cells both constants were a median 2% above those of a method in VASP, whose static constant erred by about 25% against measured oxides. That one was 1.6 to 1.8 times too high for five of nine films with much La or Zr, and only 0.4 to 0.6 of the four highest measured constants, those of Nb₂O₅, SrTa₂O₆, LaLuO₃ and a bismuth borate.", "electronic_dielectric_constant": 3.17, "static_dielectric_constant": 12.5, "mean_born_charges_e": {"Al": 2.77, "La": 4.02, "O": -1.99, "Ti": 3.97}}, "run_times": ["r²SCAN+rVV10 relaxation, perturbation theory with a field and Allen–Feldman sums in our DFT code (99 atoms): 358 s on 16 vCPUs (AMD EPYC)."]}